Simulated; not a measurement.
{"formula": "CoPtGa2", "space_group": "P4/mmm", "property": "electric field gradients and quadrupole couplings", "method": {"name": "r²SCAN", "program": "dft", "known_error": "These runs use the DFT code's usual PAW data, as the ground state did."}, "notes": ["The gradients are for atoms at rest. Vzz is the tensor's principal value of largest size. A coupling is the size of eQVzz/h, for the isotope's tabulated quadrupole moment Q (Stone, IAEA, INDC(NDS)-0833, 2021).", "Spin–orbit coupling is left out, which can move the gradients at and beside Pt. In our tests it moved some heavy elements' by next to nothing, and Bi's in Bi₂Se₃ by over half.", "We haven't compared a gradient at Pt with measurement, so the known error doesn't cover it.", "The gradients are those of the magnetic state, whose order, uneven filling of the orbitals or slight distortion can give a site a gradient or an asymmetry that the structure's symmetry forbids. Where it makes a site's atoms differ, the largest is given. An NQR line leaves out the hyperfine field of that order, which would split it.", "The remaining notes are on the crystal's structure and ground state.", "r²SCAN puts the magnetic metals Cr, Fe and Co too low in energy beside many of their compounds, so one that has been made can seem unstable, most of all where that element is among its competing phases.", "r²SCAN can give a metal moments that are too large, or that the real one lacks, and can choose the wrong order."], "caution": "Some of these results are doubtful; see the notes after them.", "structure": {"cell": {"a": 2.997, "c": 5.911}, "sites": [["Co", "1a", 0, 0, 0], ["Pt", "1b", 0, 0, 0.5], ["Ga", "2h", 0.5, 0.5, 0.2255]], "relaxed_in": "r²SCAN", "starting_structure": "a calculated one from the Alexandria database"}, "values": {"sites": {"Co": {"Vzz_1e21_V_per_m2": 0.34, "asymmetry": 0.0, "isotope": "59Co", "quadrupole_coupling_size_MHz": 3.49, "highest_NQR_line_MHz": 0.747}, "Pt": {"Vzz_1e21_V_per_m2": -6.04, "asymmetry": 0.0, "Vzz_axis": "along c (towards a neighbouring Co)"}, "Ga": {"Vzz_1e21_V_per_m2": 0.39, "asymmetry": 0.0, "isotope": "69Ga", "quadrupole_coupling_size_MHz": 1.62, "highest_NQR_line_MHz": 0.812}}}, "ground_state": {"method": "r²SCAN", "program": "dft", "energy_above_hull_meV_per_atom": 119, "magnetic_order": "ferromagnetic"}, "notes_on_the_results": {"notes": ["By Löwdin's projections in the DFT code, Pt's d orbitals hold 9.05 electrons, and dxy + dx²−y² − (dxz + dyz)/2 − dz² is +0.04, with z along the axis of Vzz. These counts move charge from anions to cations, so they compare only between sites with like neighbours, and to about 0.03 electron. A positive imbalance makes Vzz more positive, but uneven p orbitals, which aren't counted, often outweigh it.", "The gradient at Pt is what is left of large parts that cancel.", "At Co and Ga, a coarser mesh of k-points may change the gradient by up to a quarter, or by 0.04 × 10²¹ V/m² where it is small."]}, "run_times": {"this_property": ["r²SCAN single point with electric field gradients (4 atoms, 18,772 k-points, spin-polarised): 33 s on 16 vCPUs (Intel Xeon).", "r²SCAN single point with electric field gradients on a coarser k-mesh as a check (4 atoms, 7,200 k-points, spin-polarised): 73 s on 4 vCPUs (Intel Xeon).", "r²SCAN single point (4 atoms, 3,872 k-points, spin-polarised): 65 s on 4 vCPUs (AMD EPYC).", "Together these used 18 vCPU-minutes."]}}